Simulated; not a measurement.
{"title": "On fluorinated β-Ga₂O₃(010), with 11.6 F per nm², SiH₂Cl₂ hands one Cl to one Ga atom, and leaves with one of the surface's halogen atoms", "sort": "barrier of a ligand exchange", "process": "A model of a step in thermal atomic layer etching. Materials and reagents are varied systematically, so this pair needn't be a known or workable etch.", "equation": "F* + SiH₂Cl₂ → Cl* + SiH₂FCl", "notation": "A star marks what is bound to the surface. Each gas is the one written molecule, though some would condense or form dimers, as those of Al and Ga do strongly.", "surface": "fluorinated β-Ga₂O₃(010), with 11.6 F per nm². The reacting atom is one of the top Ga atoms, chosen for its bonds to F. It starts with 3 F and 2 O as neighbours, of which no F is terminal. Only paths that hand the ligand to that atom were searched.", "series": [{"series": "On fluorides and fluorinated surfaces, SiH₂Cl₂ hands one Cl to a metal atom, and leaves with one of the surface's halogen atoms", "what_changes": "the surface", "here": "fluorinated β-Ga₂O₃(010), with 11.6 F per nm²"}, {"series": "On fluorinated β-Ga₂O₃(010), with 11.6 F per nm², a reagent hands one Cl to one Ga atom, and leaves with one of the surface's halogen atoms", "what_changes": "the reagent", "here": "SiH₂Cl₂"}, {"series": "On fluorinated β-Ga₂O₃(010), with 11.6 F per nm², a compound of Si hands one Cl to one Ga atom, and leaves with one of the surface's halogen atoms", "what_changes": "the ligands that stay", "here": "SiH₂Cl₂"}], "method": {"slab": "The slab was cut from the bulk crystal, with 6 planes, of which the lowest 2 are held. Some of the top layer's O were each exchanged for two F, at places that were sought with the learned potential PET-MAD and ranked in r²SCAN+rVV10. Its back has the same ending, which is held too. For this record DFT relaxed all but the 48 held atoms of the slab's 136 (Ga₄₈O₅₆F₃₂), in a periodic cell of 11.59 by 12.21 Å at 104° (1.37 nm²) that is 27.5 Å high.", "dft": "Plane-wave PAW DFT, with a cutoff of 570 eV (around which the plane waves fade out), the Γ point alone, Gaussian smearing of 0.02 eV and a dipole correction. Each gas is one molecule in a box, at the same cutoff. Structures were converged on r²SCAN+rVV10's own forces, to 0.03 eV/Å unless a doubt says otherwise, by our optimiser, in which a learned potential only chooses the next point. Each energy is then a single point with a search for lower electronic states, magnetic ones included. The values in HSE06-D3(BJ), rev-vdW-DF2, RPBE and ωB97M-V are such single points on r²SCAN+rVV10's structures, and not those methods' own minima or saddles. RPBE has no dispersion term, so can put a state that dispersion binds, as it does a large adsorbed molecule, far too high.", "search": "Paths were searched with the potential PET-MAD (PET-MAD-S 1.6, learned from r²SCAN without spin), with D3(BJ) added. From 32 choices of reacting atoms it relaxed 219 poses with the bonds half made, tried to climb from 34 of them to saddles, and drove the bonds from 20 other starts, and found 28 paths, repeats included. The choices were of these sorts: Si goes to a terminal F that isn't bonded to that Ga atom; Si goes to a bridging F of the same Ga atom; Si goes to a bridging F that isn't bonded to that Ga atom. 7 of the lowest paths were then tried in DFT. The record gives one that runs downhill from the gas if there is one, and otherwise the lowest, preferring those without side reactions. Each saddle has a negative curvature in DFT, and was followed down on both sides. A lower path, or another reaction altogether, may exist. Where a path's products lie above its saddle, it was ranked mostly by their energy in the potential. The chosen path began with the reagent's centre already on the anion, so DFT also sought the way there, by drawing that bond apart. The potential also searched for deeper bound states, from about 30 starts in which the ligand had already passed.", "zero_point_terms": "They are harmonic, from the vibrations of 13 atoms at and around the reacting bonds, with all the others held.", "warnings": "The optimiser's points go through the program's interface for dynamics, which can warn of a trajectory's energy whenever the search jumps to an unrelated structure. A real change of electronic state at a given structure shows against its single point, and is then listed as a doubt."}, "known_errors": ["This sort missed our check against the temperatures at which chlorosilanes begin to exchange Cl for F on fluoride powders, which tests only an order. Over 14 cases, the path's highest point over the free reagent in r²SCAN+rVV10 put 16 of 22 like pairs (73%) in the measured order, where the mark was 75% and chance gives 50%. No other reagent or sort of surface was tested. Si(CH₃)₄, which doesn't react, lay above SiCl₄ on 5 of the 5 fluorides that have both values, where the mark was 5 of 6. No single step's measured barrier was found.", "A search with twice the effort and another seed led DFT to a highest saddle or a product over 0.1 eV lower in 8 of 28 repeated cases (by up to 1.19 eV), and to another sort of outcome in 3. On bare oxides alone, it found a lower one in 4 of 7. A finer k-mesh changed 14 cases' energies by 0.003 eV on average (0.4% of their mean size), and by at most 0.01.", "Molecules and crystals passed our check of the changes between like cases, against measured or tabulated enthalpies, which include the vibrations that these energies lack. r²SCAN+rVV10's mean errors, with their shares of the enthalpies' mean size, were 0.17 eV (5%) for 19 sublimations of halides, 0.10 eV (9%) for 13 gaseous dimers and adducts, 0.31 eV (33%) for 9 gas reactions that each exchange two to four F for Cl (half of it from InF₃ alone) and 0.33 eV (35%) for 4 reactions that form gaseous acetylacetonates. In the first two groups its values mostly lie above the enthalpies. On r²SCAN+rVV10's structures the four shares were 4, 8, 50 and 52% in HSE06-D3(BJ); 11, 10, 39 and 46% in rev-vdW-DF2; 43, 42, 41 and 53% in RPBE; 4, 5, 35 and 24% in ωB97M-V.", "Energies are electronic ones, extrapolated to no smearing, with no zero-point, thermal or entropy terms and no spin–orbit coupling. They hold for this slab and coverage, and the slab's size wasn't varied for this case."], "doubts": ["Some of these results are doubtful; see the notes after them."], "reacting_bonds": {"site_and_mechanism": "Si goes to a terminal F that isn't bonded to that Ga atom", "bonds_to_form": ["Cl140–Ga125", "Si137–F134"], "bonds_to_break": ["Si137–Cl140"]}, "outcome": "One saddle was found on the path. This path's largest rise is from the path's end to the products apart. Off this path, a larger rise is the leaving molecule's desorption (with any later settling of the surface), after the exchange, from the most strongly bound state that a separate search found.", "values": [{"quantity": "barrier", "definition": "The energy of the saddle less that of the path's start.", "eV": {"r²SCAN+rVV10": 0.1, "HSE06-D3(BJ)": 0.07, "rev-vdW-DF2": 0.07, "RPBE": -0.03, "ωB97M-V": 0.06}, "agreement": "The slab's 4 methods with dispersion span 0.04 eV.", "zero_point_term_to_add_eV": {"r²SCAN+rVV10": -0.01}}, {"quantity": "saddle's energy from the gas", "definition": "The energy of the saddle less that of the reactants apart. It's negative where the saddle lies below the gas's level.", "eV": {"r²SCAN+rVV10": -0.78, "HSE06-D3(BJ)": -0.73, "rev-vdW-DF2": -0.53, "RPBE": 0.55, "ωB97M-V": -0.76}, "agreement": "The slab's 4 methods with dispersion agree on the sign, and span 0.25 eV, or 32% of r²SCAN+rVV10's value. RPBE, without dispersion, has the opposite sign to r²SCAN+rVV10.", "zero_point_term_to_add_eV": {"r²SCAN+rVV10": 0.04}}, {"quantity": "reverse barrier", "definition": "The energy of the saddle less that of the path's end.", "eV": {"r²SCAN+rVV10": 0.17, "HSE06-D3(BJ)": 0.21, "rev-vdW-DF2": 0.23, "RPBE": 0.52, "ωB97M-V": 0.2}, "agreement": "The slab's 4 methods with dispersion span 0.06 eV, or 35% of r²SCAN+rVV10's value.", "zero_point_term_to_add_eV": {"r²SCAN+rVV10": 0.01}}, {"quantity": "largest rise", "definition": "Each method's own largest rise from one state to a later one, between the reactants and the products, among the path's states that it calculated. In r²SCAN+rVV10 it's from the path's end to the products apart.", "eV": {"r²SCAN+rVV10": 0.17, "HSE06-D3(BJ)": 0.13, "rev-vdW-DF2": 0.07, "RPBE": 0.58, "ωB97M-V": 0.15}, "agreement": "The slab's 4 methods with dispersion span 0.10 eV, or 59% of r²SCAN+rVV10's value.", "zero_point_term_to_add_eV": {"r²SCAN+rVV10": -0.02}}, {"quantity": "adsorption energy", "definition": "The energy of the path's start less that of the reactants apart. It's negative where the gas binds. That state is a chemically bound adduct, with Si137–F134 formed. Only places near the reacting sites were searched.", "eV": {"r²SCAN+rVV10": -0.88, "HSE06-D3(BJ)": -0.8, "rev-vdW-DF2": -0.59, "RPBE": 0.58, "ωB97M-V": -0.82}, "agreement": "The slab's 4 methods with dispersion agree on the sign, and span 0.29 eV, or 33% of r²SCAN+rVV10's value. RPBE, without dispersion, has the opposite sign to r²SCAN+rVV10.", "zero_point_term_to_add_eV": {"r²SCAN+rVV10": 0.05}}, {"quantity": "reaction energy", "definition": "The energy of the products apart less that of the reactants apart. It's negative where the step releases energy. The surface after was relaxed from this path's end, and may not be in its lowest form.", "eV": {"r²SCAN+rVV10": -0.78, "HSE06-D3(BJ)": -0.81, "rev-vdW-DF2": -0.75, "RPBE": -0.58, "ωB97M-V": -0.82}, "agreement": "The slab's 4 methods with dispersion agree on the sign, and span 0.07 eV, or 9% of r²SCAN+rVV10's value. RPBE, without dispersion, has the same sign as r²SCAN+rVV10.", "zero_point_term_to_add_eV": {"r²SCAN+rVV10": 0.01}}, {"quantity": "reaction energy before anything leaves", "definition": "The energy of the path's end less that of the reactants apart.", "eV": {"r²SCAN+rVV10": -0.95, "HSE06-D3(BJ)": -0.94, "rev-vdW-DF2": -0.76, "RPBE": 0.02, "ωB97M-V": -0.96}, "agreement": "The slab's 4 methods with dispersion agree on the sign, and span 0.20 eV, or 21% of r²SCAN+rVV10's value.", "zero_point_term_to_add_eV": {"r²SCAN+rVV10": 0.03}}, {"quantity": "desorption energy of what leaves", "definition": "The energy of the products apart less that of the path's end. It includes the surface's relaxation afterwards, and no barrier to it was searched for.", "eV": {"r²SCAN+rVV10": 0.17, "HSE06-D3(BJ)": 0.13, "rev-vdW-DF2": 0.01, "RPBE": -0.61, "ωB97M-V": 0.15}, "agreement": "The slab's 4 methods with dispersion agree on the sign, and span 0.16 eV, or 94% of r²SCAN+rVV10's value. RPBE, without dispersion, has the opposite sign to r²SCAN+rVV10.", "zero_point_term_to_add_eV": {"r²SCAN+rVV10": -0.02}}, {"quantity": "reaction energy once the surface has settled", "definition": "The same equation's energy, with the surface after in the lowest form that a separate search found for the ligand on that atom. It was relaxed by DFT, at a cutoff of 570 eV throughout, and no path to it was calculated. This record's doubts don't cover that form.", "eV": {"r²SCAN+rVV10": -0.84, "rev-vdW-DF2": -0.8, "RPBE": -0.6, "HSE06-D3(BJ)": -0.89, "ωB97M-V": -0.83}, "agreement": "The slab's 4 methods with dispersion agree on the sign, and span 0.09 eV, or 11% of r²SCAN+rVV10's value. RPBE, without dispersion, has the same sign as r²SCAN+rVV10."}, {"quantity": "energy of the deepest bound state that a separate search found", "definition": "From the reactants apart. The potential proposed it, and DFT relaxed it. The way into it wasn't calculated. In it the exchange is done, and the molecule that is to leave is still adsorbed. It has the bonds Ga118–Cl140 2.14, Ga127–F134 2.05, F134–Si137 1.66, Si137–H138 1.46, Si137–H139 1.46 and Si137–Cl141 2.04 Å.", "eV": {"r²SCAN+rVV10": -1.74, "HSE06-D3(BJ)": -1.69, "rev-vdW-DF2": -1.46, "RPBE": -0.53, "ωB97M-V": -1.77}, "agreement": "The slab's 4 methods with dispersion agree on the sign, and span 0.31 eV, or 18% of r²SCAN+rVV10's value. RPBE, without dispersion, has the same sign as r²SCAN+rVV10."}, {"quantity": "rise from that state", "definition": "The energy of the leaving gas and the surface after the step, less that state's. It is the leaving molecule's desorption (with any later settling of the surface), after the exchange, from the most strongly bound state that a separate search found. It matters only if the molecule reaches that state. The other values count from the path's own states.", "eV": {"r²SCAN+rVV10": 0.96, "HSE06-D3(BJ)": 0.89, "rev-vdW-DF2": 0.71, "RPBE": -0.05, "ωB97M-V": 0.95}, "agreement": "The slab's 4 methods with dispersion span 0.25 eV, or 26% of r²SCAN+rVV10's value. RPBE, without dispersion, has the opposite sign to r²SCAN+rVV10."}], "rate_constants": {"about": "log₁₀ of rates in s⁻¹ over one saddle at one site, by harmonic transition-state theory. Each takes its method's energies, and r²SCAN+rVV10's quantum vibrations of the atoms that the zero-point terms cover, with those under 50 cm⁻¹ raised to that. The spread is that of the methods with dispersion. It isn't the whole error, since tunnelling, other paths, anharmonic motion and the other atoms' entropy are left out. None is given where a barrier is too low for the theory, or from a molecule that the method binds by under 3kT. They haven't been checked against measurements, and aren't rates of growth or etching.", "tables": [{"of": "From the gas over the saddle. It's for a free site and an ideal gas at 1 Torr, and holds while adsorbed molecules mostly desorb again. None is given where they would mostly fill the site.", "rates": [{"celsius": 250, "log10_per_second": {"r²SCAN+rVV10": null, "HSE06-D3(BJ)": null, "rev-vdW-DF2": 4.2, "RPBE": -6.2, "ωB97M-V": null}}, {"celsius": 350, "log10_per_second": {"r²SCAN+rVV10": null, "HSE06-D3(BJ)": null, "rev-vdW-DF2": 3.5, "RPBE": -5.2, "ωB97M-V": null}}]}, {"of": "From the path's start over the saddle. The molecule can desorb instead, so this doesn't rank gases by how readily they react.", "rates": [{"celsius": 150, "log10_per_second": {"r²SCAN+rVV10": 11.6, "HSE06-D3(BJ)": 11.9, "rev-vdW-DF2": 11.9, "RPBE": null, "ωB97M-V": 12.0}, "spread_in_decades": 0.4}, {"celsius": 250, "log10_per_second": {"r²SCAN+rVV10": 11.8, "HSE06-D3(BJ)": 12.0, "rev-vdW-DF2": 12.1, "RPBE": null, "ωB97M-V": null}}, {"celsius": 350, "log10_per_second": {"r²SCAN+rVV10": 12.0, "HSE06-D3(BJ)": 12.1, "rev-vdW-DF2": 12.2, "RPBE": null, "ωB97M-V": null}}]}, {"of": "Backwards from the path's end over the saddle. The molecule can desorb instead, so this doesn't rank gases by how readily they react.", "rates": [{"celsius": 150, "log10_per_second": {"r²SCAN+rVV10": 9.2, "HSE06-D3(BJ)": 8.7, "rev-vdW-DF2": null, "RPBE": null, "ωB97M-V": 8.8}}, {"celsius": 250, "log10_per_second": {"r²SCAN+rVV10": 9.6, "HSE06-D3(BJ)": null, "rev-vdW-DF2": null, "RPBE": null, "ωB97M-V": null}}]}]}, "notes": ["Once the gas had left, the ligand moved to another atom, from Ga125 to Ga118.", "The bond Si137–F134 is already made at the path's start, so the reagent is chemically bound there. Any barrier on the way into that adduct is unknown."], "states": {"about": "All of these are r²SCAN+rVV10's, unless a key names another method. An atom's number is its place in the cell, and a bonded neighbour is any atom within about 1.3 times the sum of the covalent radii, which at a saddle can be a mere contact. Energies count from the surface before the step, with any arriving gas far away. An imaginary wavenumber is from DFT's curvature along a direction that the optimiser's model gave, so its size is a lower limit. Stiff vibrations are the harmonic ones above 1300 cm⁻¹, of the atoms around the reacting bonds alone. A slab's gap and edges are those of the whole thin slab at its k-points, surface states and underside included, so they aren't the material's own. Where a molecule has no bound empty level, its LUMO is a state of its box. The dipole is the whole cell's, and is positive where its positive end is on top.", "in_order": [{"state": "the surface before the step", "is": "a minimum", "bonded_neighbours_Å": {"Ga125": "O102 1.85, O116 1.87, F109 1.93, F131 1.94, F129 1.98", "F134": "Ga118 1.74"}, "bader_charges_e": {"Ga125": 2.11, "F134": -0.72}, "gap_eV": {"r²SCAN+rVV10": 3.34, "HSE06-D3(BJ)": 4.58}, "band_edges_from_the_vacuum_eV": {"r²SCAN+rVV10": {"highest_filled": -8.92, "lowest_empty": -5.59}, "HSE06-D3(BJ)": {"highest_filled": -9.83, "lowest_empty": -5.24}}, "dipole_e_Å": 0.0}, {"state": "the arriving gas", "is": "a molecule of SiH₂Cl₂", "lengths_Å": {"Si137–Cl140": 2.04}, "stiff_vibrations_per_cm": [2267, 2280], "bonded_neighbours_Å": {"Si137": "H138 1.47, H139 1.47, Cl140 2.04, Cl141 2.04", "Cl140": "Si137 2.04"}, "bader_charges_e": {"Si137": 2.91, "Cl140": -0.78}, "homo_lumo_gap_eV": {"r²SCAN+rVV10": 7.38, "HSE06-D3(BJ)": 8.02}}, {"state": "the path's start", "is": "a minimum", "energy_eV": -0.88, "lengths_Å": {"Cl140–Ga125": 2.39, "Si137–F134": 1.73, "Si137–Cl140": 2.26}, "stiff_vibrations_per_cm": [2282, 2332], "bonded_neighbours_Å": {"Ga125": "O102 1.90, O116 1.92, F109 1.95, F131 1.99, F129 2.17, Cl140 2.39", "F134": "Si137 1.73, Ga118 2.00", "Si137": "H139 1.46, H138 1.47, F134 1.73, Cl141 2.24, Cl140 2.26", "Cl140": "Si137 2.26, Ga125 2.39"}, "bader_charges_e": {"Ga125": 2.05, "F134": -0.85, "Si137": 2.94, "Cl140": -0.65, "sum over the atoms from the gas": 0.31}, "gap_eV": {"r²SCAN+rVV10": 3.23, "HSE06-D3(BJ)": 4.2}, "dipole_e_Å": 0.42, "other_bonds_since_the_reactants": "Ga118–Cl141 formed"}, {"state": "the saddle", "is": "a saddle", "energy_eV": -0.78, "lengths_Å": {"Cl140–Ga125": 2.27, "Si137–F134": 1.72, "Si137–Cl140": 2.55}, "angles_deg": {"Si137–Cl140–Ga125": 98, "Cl140–Si137–F134": 77}, "imaginary_wavenumber_per_cm": 59, "stiff_vibrations_per_cm": [2313, 2352], "bonded_neighbours_Å": {"Ga125": "O102 1.93, O116 1.94, F109 1.98, F131 2.01, F129 2.22, Cl140 2.27", "F134": "Si137 1.72, Ga118 1.95", "Si137": "H138 1.46, H139 1.46, F134 1.72, Cl141 2.09, Cl140 2.55", "Cl140": "Ga125 2.27, Si137 2.55"}, "bader_charges_e": {"Ga125": 2.03, "F134": -0.85, "Si137": 2.93, "Cl140": -0.58}, "gap_eV": {"r²SCAN+rVV10": 2.97, "HSE06-D3(BJ)": 3.93}, "dipole_e_Å": 0.29}, {"state": "the path's end", "is": "a minimum", "energy_eV": -0.95, "lengths_Å": {"Cl140–Ga125": 2.21, "Si137–F134": 1.67, "Si137–Cl140": 3.23}, "stiff_vibrations_per_cm": [2310, 2343], "bonded_neighbours_Å": {"Ga125": "O102 1.94, O116 1.94, F109 2.00, F131 2.02, F129 2.17, Cl140 2.21", "F134": "Si137 1.67, Ga118 2.00", "Si137": "H139 1.46, H138 1.47, F134 1.67, Cl141 2.01", "Cl140": "Ga125 2.21"}, "bader_charges_e": {"Ga125": 2.03, "F134": -0.86, "Si137": 2.98, "Cl140": -0.6}, "gap_eV": {"r²SCAN+rVV10": 2.99, "HSE06-D3(BJ)": 4.0}, "dipole_e_Å": 0.37}, {"state": "the surface after the step", "is": "a minimum", "lengths_Å": {"Cl140–Ga125": 3.57}, "bonded_neighbours_Å": {"Ga125": "O102 1.85, O116 1.87, F109 1.93, F131 1.94, F129 1.98", "Cl140": "Ga118 2.14"}, "bader_charges_e": {"Ga125": 2.1, "Cl140": -0.56}, "gap_eV": {"r²SCAN+rVV10": 3.01, "HSE06-D3(BJ)": 4.04}, "band_edges_from_the_vacuum_eV": {"r²SCAN+rVV10": {"highest_filled": -8.52, "lowest_empty": -5.51}, "HSE06-D3(BJ)": {"highest_filled": -9.2, "lowest_empty": -5.16}}, "dipole_e_Å": 0.05, "other_bonds_since_the_reactants": "Ga118–Cl140 formed"}, {"state": "the leaving gas", "is": "a molecule of SiH₂ClF", "lengths_Å": {"Si137–F134": 1.59}, "stiff_vibrations_per_cm": [2274, 2285], "bonded_neighbours_Å": {"F134": "Si137 1.59", "Si137": "H138 1.47, H139 1.47, F134 1.59, Cl141 2.03"}, "bader_charges_e": {"F134": -0.87, "Si137": 3.02}, "homo_lumo_gap_eV": {"r²SCAN+rVV10": 7.67, "HSE06-D3(BJ)": 8.26}}]}, "structures": {"about": "Positions in Å of the reacting groups and the atoms that hold them, with the vacuum along +z. The minima and saddles are r²SCAN+rVV10's. The slab is periodic in its plane, so two bonded atoms may be printed a cell apart.", "the path's start": "O102 4.34 0.05 13.75; F109 5.75 2.13 14.80; O116 2.85 2.18 14.92; Ga118 2.90 4.06 14.88; Ga125 4.28 1.00 15.40; F129 5.99 -0.15 16.09; F131 2.80 -0.01 16.27; F134 4.03 4.01 16.53; Si137 3.09 3.20 17.73; H138 2.18 2.06 17.84; H139 3.41 3.93 18.96; Cl140 4.78 1.71 17.63; Cl141 1.42 4.36 16.80", "the saddle": "O102 4.33 0.07 13.79; F109 5.74 2.15 14.78; O116 2.82 2.19 14.92; Ga118 2.98 4.02 14.78; Ga125 4.27 1.02 15.47; F129 6.03 -0.15 16.11; F131 2.75 -0.01 16.28; F134 3.70 4.12 16.59; Si137 2.72 3.35 17.78; H138 2.07 2.05 17.67; H139 3.25 3.83 19.06; Cl140 4.71 1.77 17.56; Cl141 1.09 4.53 17.22", "the path's end": "O102 4.33 0.08 13.79; F109 5.76 2.17 14.70; O116 2.79 2.17 14.84; Ga118 2.95 3.98 14.79; Ga125 4.27 1.07 15.45; F129 6.00 -0.06 16.12; F131 2.77 0.01 16.28; F134 2.14 4.29 16.60; Si137 1.74 3.73 18.12; H138 1.34 2.34 17.93; H139 2.89 4.02 18.98; Cl140 4.51 2.29 17.28; Cl141 0.18 4.90 18.63", "the deeper bound state": "O102 4.33 -0.01 13.62; F109 5.70 2.14 14.80; O116 2.89 2.10 14.82; Ga118 3.14 3.95 14.91; Ga125 4.27 0.91 15.23; Ga127 1.53 -0.94 15.33; F129 5.80 0.00 16.08; F131 2.94 0.02 16.27; F134 1.24 -1.86 17.13; Si137 0.25 -3.02 17.78; H138 -0.42 -3.79 16.74; H139 1.04 -3.72 18.79; Cl140 3.93 4.08 16.90; Cl141 -1.18 -1.91 18.71"}, "notes_on_the_results": {"doubts": ["Another proposed path, which might be lower, came to nothing in DFT. What stays took another site.", "This path leaves the surface 0.06 eV above its lowest form, so its reaction energy, and any rise to its products, overstate what the exchange has to cost.", "The scan of the way into the adduct rose to about the highest given state's energy or above, and the way in from beyond its end wasn't calculated. So a higher saddle further out isn't ruled out."]}, "run_times": ["search for a molecule's low forms with the learned potential OrbMol-v2, 2 runs (5 atoms): 20 s each on 8 vCPUs (AMD EPYC).", "search for the step's paths with the learned potential PET-MAD and D3(BJ) (141 atoms): 3,252 s on 16 vCPUs (AMD EPYC).", "r²SCAN+rVV10 relaxation, with the learned potential PET-MAD choosing the steps, 12 runs (136 to 141 atoms): 41 to 286 s each on 16 vCPUs (AMD EPYC, AMD EPYC 9755, Intel Xeon, Intel Xeon 6975P-C).", "r²SCAN+rVV10 single point, with a search for lower electronic states, 15 runs (136 to 141 atoms): 69 to 173 s each on 16 vCPUs (AMD EPYC, AMD EPYC 9755, Intel Xeon, Intel Xeon 6975P-C, Intel Xeon Platinum 8488C).", "r²SCAN+rVV10 relaxation of a molecule in the DFT code, with the learned potential PET-MAD choosing the steps, 3 runs (5 atoms): 24 to 30 s each on 8 vCPUs (AMD EPYC, AMD EPYC 9755, Intel Xeon).", "r²SCAN+rVV10 single point of a molecule in the DFT code, with a search for lower electronic states, 5 runs (5 atoms): 27 to 54 s each on 8 vCPUs (AMD EPYC, AMD EPYC 9755, Intel Xeon).", "r²SCAN+rVV10 search for saddles and their ends in the DFT code, with the learned potential PET-MAD choosing the steps, 2 runs (141 atoms): 796 to 1,991 s each on 16 vCPUs (AMD EPYC, Intel Xeon 6975P-C).", "rev-vdW-DF2 single point of a molecule in the DFT code, with a search for lower electronic states, 4 runs (5 atoms): 27 to 48 s each on 8 vCPUs (AMD EPYC, Intel Xeon).", "RPBE single point of a molecule in the DFT code, with a search for lower electronic states, 4 runs (5 atoms): 13 to 26 s each on 8 vCPUs (AMD EPYC, Intel Xeon).", "HSE06-D3(BJ) single point of a molecule in the DFT code, with a search for lower electronic states, 4 runs (5 atoms): 33 to 59 s each on 8 vCPUs (AMD EPYC, Intel Xeon).", "ωB97M-V single point of a molecule in the DFT code, with a search for lower electronic states, 3 runs (5 atoms): 57 to 140 s each on 8 vCPUs (AMD EPYC, AMD EPYC 9755).", "rev-vdW-DF2 single point, with a search for lower electronic states, 4 runs (136 to 141 atoms): 44 to 103 s each on 16 vCPUs (AMD EPYC, AMD EPYC 9755).", "RPBE single point, with a search for lower electronic states, 4 runs (136 to 141 atoms): 32 to 106 s each on 16 vCPUs (AMD EPYC, Intel Xeon Platinum 8488C).", "HSE06-D3(BJ) single point, with a search for lower electronic states, 2 runs (136 atoms): 14 to 18 s each on one H200.", "ωB97M-V single point, with a search for lower electronic states, 3 runs (136 to 141 atoms): 35 to 48 s each on one H100.", "rev-vdW-DF2 single points on 4 structures in the DFT code, with a search for lower electronic states (141 atoms): 572 s on 16 vCPUs (Intel Xeon).", "RPBE single points on 4 structures in the DFT code, with a search for lower electronic states (141 atoms): 244 s on 16 vCPUs (Intel Xeon).", "HSE06-D3(BJ) single points on 4 structures in the DFT code, with a search for lower electronic states (141 atoms): 69 s on one H100.", "ωB97M-V single points on 4 structures in the DFT code, with a search for lower electronic states (141 atoms): 160 s on one H100.", "r²SCAN+rVV10 force constants by finite differences in the DFT code, 5 runs (136 to 141 atoms): 641 to 950 s each on 16 vCPUs (AMD EPYC, Intel Xeon 6975P-C).", "r²SCAN+rVV10 force constants by finite differences in the DFT code, 2 runs (5 atoms): 91 to 124 s each on 8 vCPUs (AMD EPYC).", "search for bound states with the learned potential PET-MAD and D3(BJ) (141 atoms): 396 s on 16 vCPUs (AMD EPYC).", "HSE06-D3(BJ) single point, with a search for lower electronic states, 2 runs (136 to 141 atoms): 16 to 17 s each on one H100.", "ωB97M-V single point, with a search for lower electronic states (136 atoms): 46 s on one H200.", "search for low forms with the learned potential PET-MAD and D3(BJ) (136 atoms): 863 s on 16 vCPUs (Intel Xeon).", "r²SCAN+rVV10 relaxation of a molecule in the DFT code, with the learned potential OrbMol-v2 choosing the steps, 2 runs (5 atoms): 23 to 64 s each on 16 vCPUs (AMD EPYC, Intel Xeon).", "a run of the DFT code that needed more memory (5 atoms): 76 s on 8 vCPUs (AMD EPYC).", "ωB97M-V single point of a molecule in the DFT code, with a search for lower electronic states (5 atoms): 22 s on one H100."]}